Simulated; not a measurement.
{"formula": "Pd3VS4", "space_group": "P-43m", "property": "Bader charges", "method": {"name": "r²SCAN, with Bader's analysis of the density", "program": "our DFT code", "known_error": "In our tests on over 100 crystals, our DFT code's and VASP's mean charges of an element differed by 0.01 e in the median, and by about 0.3 e at most, in perchlorates, where our DFT code's match a calculation with all the electrons."}, "notes": ["A Bader charge is not an oxidation state: in a salt it's usually smaller, and in an alloy it also counts how the atoms share the space.", "Our own script averages the atoms' charges, and gives any maximum of the density on a bond between two like atoms of a non-metal or metalloid to those atoms.", "Electrons between the atoms, as in an electride, count as an atom's unless the density has a maximum there."], "structure": {"cell": {"a": 5.658}, "sites": [["Pd", "3c", 0, 0.5, 0.5], ["V", "1b", 0.5, 0.5, 0.5], ["S", "4e", 0.2748, 0.2748, 0.2748]], "relaxed_in": "r²SCAN", "starting_structure": "a calculated one from the Alexandria database"}, "values": {"mean_charges_e": {"Pd": 0.26, "V": 1.45, "S": -0.56}, "mean_basin_volumes_Å3": {"Pd": 21.2, "V": 9.2, "S": 26.6}}, "ground_state": {"method": "r²SCAN", "program": "our DFT code", "energy_above_hull_meV_per_atom": 135, "magnetic_order": "none"}, "run_times": {"this_property": ["Our DFT code, r²SCAN single point with Bader charges (8 atoms, 500 k-points): 14 s on 4 vCPUs (AMD EPYC)."]}}